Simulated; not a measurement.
{"formula": "AgSb2", "space_group": "P2_1/c", "property": "refractive index and optical absorption", "method": {"name": "r²SCAN+rVV10 by independent particles, moved to HSE06's gap, without excitons, local fields, phonons or spin–orbit coupling", "program": "dft", "known_error": "In our tests on 54 crystals with direct gaps over 1.2 eV, it missed the refractive index measured below the gap by 3% on average, while Abbe numbers were about a quarter too high, and absorption near the edge was often only half the measured."}, "notes": ["If p, d or f levels of Sb form a band edge, spin–orbit coupling mixes them, which can brighten a weak or forbidden transition, though not one that parity forbids, and can shrink the spread between polarisations.", "The onsets share the error of HSE06's gap. In our tests on 80 compounds of Cu or Ag, HSE06 missed the measured gap by 0.35 eV on average, and was usually too narrow.", "Coordinates of k are in the reciprocal axes of the conventional cell.", "The remaining notes are on the crystal's structure and ground state.", "Without spin–orbit coupling, a narrow gap in r²SCAN+rVV10 of a compound of Sb, Te, Hg or Tl can be too wide as well as too narrow."], "caution": "The crystal's structure or ground state is in some doubt; see the notes after the results.", "values": {"refractive_index_at_long_wavelengths": 4.28, "electronic_permittivity": 18.3, "refractive_index_at_589_nm": 4.59, "refractive_index_at_589_nm_by_polarisation": {"at 16° from c": 4.2, "at 38° from a": 4.61, "along b": 4.94}, "birefringence_at_long_wavelengths": 0.342, "birefringence_at_589_nm": 0.738, "abbe_number": null, "onset_of_direct_absorption_at_1_per_μm_eV": 1.04, "onset_above_band_gap_eV": 0.25, "onset_of_direct_absorption_at_10_per_μm_eV": 1.3, "direct_absorption_at_589_nm_per_μm": 45, "efficiency_of_an_ideal_solar_cell_0.5_μm_thick_by_direct_absorption_percent": 21.4}, "structure": {"cell": {"a": 6.897, "b": 5.956, "c": 9.234, "beta": 112.36}, "sites": [["Ag", "4e", 0.1472, -0.0005, 0.4298], ["Sb", "4e", 0.2203, 0.2164, 0.1953], ["Sb", "4e", 0.3973, 0.6355, 0.575]], "relaxed_in": "r²SCAN+rVV10", "starting_structure": "a guess, made by putting other elements into another crystal's structure, and relaxing or resizing it with learned potentials"}, "ground_state": {"method": "r²SCAN+rVV10", "program": "dft", "energy_above_hull_meV_per_atom": 90, "magnetic_order": "none"}, "notes_on_the_results": {"notes": ["Every transition is moved up by 0.28 eV, which makes the least direct gap 1.04 eV, as in HSE06. The band gap in HSE06 is 0.79 eV, and without phonons nothing is absorbed between the two.", "The transition across r²SCAN+rVV10's least direct gap, at a point near k = (0.03, 0.01, −0.22), is weak: its Kane energy 2|p|²/m is 0.88 eV, as a mean over polarisations. The first transition at that point whose mean Kane energy is 1 eV or more lies 0.83 eV higher.", "Some polarisation reaches 1 per μm at 1.04 eV, and at 1.18 eV all of them do, a spread of 0.14 eV. The first polarisation lies at 47° from a and the last at 24° from c, 89° apart.", "Up to 8 eV, the mean ε₂, smoothed by 0.1 eV, has a peak of 21 at 2.5 eV.", "Light of 589 nm lies above the direct gap, so the index there is the real part of a complex one, which we haven't tested and which can change fast with the wavelength. The mean index doesn't rise from 656 nm to 486, where it is 4.93 and 4.09, so it has no Abbe number.", "Sunlight (AM1.5G) offers 55.0 mA/cm² above the band gap of 0.79 eV, of which a film 500 nm thick on a mirror, with no reflection at its front, absorbs 46.0 by direct transitions. With only the radiative loss of a perfect absorber with that gap, a film's efficiency would be 21.4%.", "The remaining notes are on the crystal's structure and ground state.", "Learned potentials relaxed some other structures of this formula and put them higher, and DFT didn't calculate them, so one may still be lower."]}, "run_times": {"this_property": ["HSE06 single point with band energies (12 atoms, 48 k-points, bands at 12 k-points): 32 s on 16 vCPUs (AMD EPYC).", "r²SCAN+rVV10 single point with independent-particle optics (12 atoms, 100 k-points, 50-point k-mesh for the optics, 160 bands, k·p interpolation between the k-points): 17 s on 16 vCPUs (AMD EPYC).", "r²SCAN+rVV10 single point with independent-particle optics (12 atoms, 100 k-points, 1 k-point for the optics, 20 empty bands): 14 s on 16 vCPUs (AMD EPYC).", "Together these used 17 vCPU-minutes."]}}